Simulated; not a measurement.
{"formula": "C9H8O4", "space_group": "P-1", "property": "orbital make-up of the electronic states", "method": {"name": "r²SCAN+rVV10, with Löwdin's projections of the states", "program": "our DFT code", "known_error": "In our tests on 61 crystals, our DFT code and VASP agreed within 0.05 eV on a centre and 1 point on a share nine times in ten, but another choice of orbitals often changes a share by 10 to 60% of itself, and typically moves a centre by 0.1 eV, or by 0.3 for an early metal's d and 0.7 for a metal's p."}, "notes": ["Our DFT code projects the states on free atoms' orbitals, made orthogonal by Löwdin's method, and our own script averages over energy, so counts and shares are approximate.", "A shell's centre is the mean energy of the middle 80% of its filled states, over all its element's atoms, and its marks are the means around their 10% and 90% points. Its count includes its share of the bonds, so a formally empty shell has one too.", "What a shell has below the lowest energy that is counted, as in the 2s bands of N, O and F, is left out, so its count can be short.", "Energies are from the valence-band top, and states are counted down to −12 eV. A shell may have gaps between its marks, so its centre is a mean and needn't be a level. Weight in a distant band can pull a mark far out, and the centre too.", "The shares of the highest filled and the lowest empty state are means over any states that are degenerate with them. Those within 0.3 eV can differ, since a flatter band nearby can outweigh that state.", "The rest of the states lies in shells that aren't named, such as most elements' outer s, or in no orbital, as between the atoms.", "The remaining notes are on the crystal's structure and ground state.", "In a crystal of molecules, the gap in r²SCAN+rVV10 was typically 35 to 45% narrower than by G₀W₀ in our tests."], "structure": {"cell": {"a": 6.366, "b": 7.319, "c": 9.21, "alpha": 89.33, "beta": 86.67, "gamma": 67.57}, "sites": [["C", "2i", 0.0313, 0.4101, 0.2411], ["C", "2i", 0.0479, 0.2974, 0.8811], ["C", "2i", 0.1275, 0.7785, 0.3348], ["C", "2i", 0.1748, 0.6567, 0.1918], ["C", "2i", 0.264, 0.8951, 0.3164], ["C", "2i", 0.2595, 0.4323, 0.2121], ["C", "2i", 0.3706, 0.8526, 0.1824], ["C", "2i", 0.3629, 0.7789, 0.7036], ["C", "2i", 0.4252, 0.3483, 0.3267], ["H", "2i", 0.0308, 0.5623, 0.6456], ["H", "2i", 0.0344, 0.2689, 0.204], ["H", "2i", 0.2749, 0.9996, 0.3943], ["H", "2i", 0.244, 0.8373, 0.6193], ["H", "2i", 0.3359, 0.3653, 0.1064], ["H", "2i", 0.3014, 0.8269, 0.8147], ["H", "2i", 0.3647, 0.3949, 0.4384], ["H", "2i", 0.4868, 0.9101, 0.1274], ["O", "2i", 0.0018, 0.2321, 0.565], ["O", "2i", 0.128, 0.4376, 0.8469], ["O", "2i", 0.1453, 0.1575, 0.9554], ["O", "2i", 0.3279, 0.7179, 0.1049]], "relaxed_in": "r²SCAN+rVV10", "starting_structure": "a measured one from the Crystallography Open Database"}, "values": {"filled_shells": {"C 2p": {"electrons_per_atom": 2.6, "centre_eV": -4.85, "lower_mark_eV": -9.2, "upper_mark_eV": -0.7}, "H 1s": {"electrons_per_atom": 0.7, "centre_eV": -5.33, "lower_mark_eV": -9.4, "upper_mark_eV": -2.4}, "O 2p": {"electrons_per_atom": 4.4, "centre_eV": -3.94, "lower_mark_eV": -8.0, "upper_mark_eV": -0.5}}, "shares_within_0.3_eV_of_the_valence_band_top_percent": {"O 2p": 54, "C 2p": 41, "H 1s": 2, "the rest": 3}, "shares_within_0.3_eV_of_the_conduction_band_bottom_percent": {"C 2p": 67, "O 2p": 26, "H 1s": 1, "the rest": 6}, "shares_of_the_highest_filled_state_percent": {"O 2p": 66, "C 2p": 28, "H 1s": 3, "the rest": 4}, "shares_of_the_lowest_empty_state_percent": {"C 2p": 67, "O 2p": 26, "H 1s": 1, "the rest": 7}}, "ground_state": {"method": "r²SCAN+rVV10", "program": "our DFT code", "energy_above_hull_meV_per_atom": 311, "magnetic_order": "none"}, "notes_on_the_results": {"notes": ["The remaining notes are on the crystal's structure and ground state.", "Its volume ends 6% smaller than in the measured structure from which it began. The calculation leaves out thermal and zero-point expansion."]}, "run_times": {"this_property": ["Our DFT code, r²SCAN+rVV10 single point with density of states (42 atoms, 60 k-points, 480-point k-mesh for the density of states): 60 s on 16 vCPUs (AMD EPYC)."]}}